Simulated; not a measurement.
{"formula": "GdHO", "space_group": "F-43m", "property": "band gap and magnetic moments under pressure", "method": {"name": "r²SCAN, from cells of slightly less and more volume with the shape and atoms relaxed, at 0 K", "program": "dft", "known_error": "In our tests of r²SCAN on nine mostly stiff crystals without moments, the gap's dE/d ln V was on average 1.0 eV from the measured one and its dE/dP 7 meV per GPa, though a soft crystal's error per GPa can be many times that, and those tests say nothing of a magnet's slopes."}, "notes": ["The remaining notes are on the crystal's structure and ground state.", "The gap in r²SCAN is typically 20 to 30% too narrow, by our tests.", "r²SCAN can choose the wrong magnetic order, or give one to a crystal that really has none."], "caution": "Some of these results are doubtful; see the notes after them.", "structure": {"cell": {"a": 5.367}, "sites": [["Gd", "4a", 0, 0, 0], ["O", "4c", 0.25, 0.25, 0.25], ["H", "4d", 0.75, 0.75, 0.75]], "relaxed_in": "r²SCAN", "starting_structure": "a calculated one from the Open Quantum Materials Database"}, "values": {"gap_slope_with_pressure_meV_per_GPa": 2.0, "gap_slope_with_log_volume_eV": -0.25, "least_direct_gap_slope_with_log_volume_eV": -0.44, "log_moment_slope_with_log_volume": 0.02, "hydrostatic_bulk_modulus_GPa": 128}, "ground_state": {"method": "r²SCAN", "program": "dft", "energy_above_hull_meV_per_atom": 0, "band_gap_eV": 3.54, "magnetic_order": "antiferromagnetic"}, "notes_on_the_results": {"notes": ["With 2% less and more volume (steps of 0.02 in ln V), and the shape and atoms relaxed, in the same magnetic order, the pressure changes by +2.66 and −2.45 GPa, which is a bulk modulus of 128 GPa.", "The r²SCAN gap changes by +3 meV when squeezed and by −7 meV when stretched, so dE/d ln V is −0.25 eV and dE/dP is 2.0 meV per GPa. The two sides differ, so that slope is rough.", "The least direct gap changes by +7 meV when squeezed and by −11 meV when stretched, so its dE/d ln V is −0.44 eV and its dE/dP is 3.4 meV per GPa.", "The integral of the spin density's size, which is 2.35 μB per atom, changes by −0.05% when squeezed and by +0.05% when stretched, so d ln m/d ln V is 0.02.", "A slope of under 1 eV in the volume is within the method's error, so even its sign is unsure."]}, "run_times": {"this_property": ["r²SCAN relaxation in a fixed cell, 5 runs (12 atoms, 245 k-points, spin-polarised, 1 step): 4 to 18 s each on 16 vCPUs, summing to 52 s.", "r²SCAN single point with band energies, 3 runs (12 atoms, 245 k-points, bands at 44 k-points, spin-polarised): 14 to 19 s each on 16 vCPUs (Intel Xeon), summing to 51 s.", "Together these used 27 vCPU-minutes."]}}